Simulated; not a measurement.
{"formula": "Ba5(BO3)3F", "space_group": "Pnma", "property": "relaxed structure and ground state", "method": {"name": "r²SCAN+D3", "program": "dft", "in_general": "The crystal is relaxed with density functional theory in a plane-wave PAW code, using r²SCAN+D3, with spin. That is r²SCAN, a meta-GGA functional, with the D3(BJ) correction for dispersion forces. DFT starts from a learned potential's guess (PET-MAD or PET-OMat) where that lies near the starting structure, and from the starting structure too where the guess goes far. A few collinear magnetic orders are tried wherever a moment survives, and the relaxation keeps the starting symmetry unless such an order lowers it. All this is at 0 K, for perfectly ordered crystals, without zero-point energy, spin–orbit coupling or a Hubbard U. D3 adds an attraction between pairs of atoms, whose strength goes by their elements and their numbers of neighbours. It is used with Becke–Johnson damping and without its three-body term. D4 has one, but its pair terms differ too, since they depend on charges and have other fitted numbers. In the binding between layers, chains or molecules, that difference outweighed the triples in about half of 38 crystals that we compared. For some elements the pairs' strength can change abruptly with the number of neighbours, which put steps of up to 75 meV per atom in the energies of their measured crystals as we scaled the cells. Such steps turned up with Cr, Mn, Fe, Co, Ni, Ge, Mo, Tc, Ru, Pd, In, Sn, W, Re, Tl and Pb, though seldom with some of them."}, "structure": {"cell": {"a": 7.585, "b": 14.749, "c": 10.282}, "sites": [["Ba", "4c", 0.2115, 0.25, 0.0216], ["Ba", "8d", 0.0273, 0.6101, 0.2516], ["Ba", "8d", 0.2422, 0.1197, 0.3735], ["B", "4c", 0.2193, 0.25, 0.6144], ["B", "8d", 0.1988, 0.0402, 0.0597], ["O", "4c", 0.0641, 0.25, 0.5452], ["O", "4c", 0.2179, 0.25, 0.7493], ["O", "4c", 0.3786, 0.25, 0.5501], ["O", "8d", 0.0898, 0.0884, 0.1424], ["O", "8d", 0.218, 0.0372, 0.6044], ["O", "8d", 0.2251, 0.0684, 0.9327], ["F", "4c", 0.4004, 0.25, 0.2353]], "relaxed_in": "r²SCAN+D3", "starting_structure": "a measured one from the Crystallography Open Database", "before_relaxation": {"space_group": "Pnma", "cell": {"a": 7.608, "b": 14.83, "c": 10.287}, "sites": [["Ba", "4c", 0.2123, 0.25, 0.0207], ["Ba", "8d", 0.0262, 0.6101, 0.2517], ["Ba", "8d", 0.2441, 0.1195, 0.3737], ["B", "4c", 0.2194, 0.25, 0.6147], ["B", "8d", 0.1996, 0.0407, 0.0597], ["O", "4c", 0.0654, 0.25, 0.5461], ["O", "4c", 0.2187, 0.25, 0.7494], ["O", "4c", 0.3794, 0.25, 0.5507], ["O", "8d", 0.0919, 0.0884, 0.1428], ["O", "8d", 0.2193, 0.0373, 0.6052], ["O", "8d", 0.2265, 0.0685, 0.9336], ["F", "4c", 0.3984, 0.25, 0.2351]]}}, "values": {"volume_Å3_per_atom": 15.98, "density_g_per_cm3": 5.09, "formation_energy_eV_per_atom": -3.177, "band_gap_eV": 4.71, "least_direct_gap_eV": 4.71, "magnetic_order": "none"}, "measured": ["Measured at an unlisted temperature: a = 7.608 Å, b = 14.830 Å and c = 10.287 Å (Rashchenko et al., Journal of Applied Crystallography, 2013; COD 2300387). The relaxed volume is 0.9% smaller. In the measured cell, the relaxed fractional coordinates put every atom within 0.02 Å of its measured place."], "notes_on_the_results": {"notes": ["Relaxed Ba₅(BO₃)₃F: space group Pnma, 72 atoms in the primitive cell, 15.98 Å³ per atom, 5.09 g/cm³", "Neighbours: Ba1 has 1 F at 2.62 Å and 7 O at 2.63 to 2.84 Å [1 more F at 3.44 Å]. Ba2 has 9 O at 2.61 to 3.17 Å. Ba3 has 6 O at 2.67 to 2.94 Å and 2 F at 2.67 and 3.42 Å [1 more O at 3.62 Å]. B1 and B2 have 3 O at 1.38 to 1.39 Å. O1, O2 and O3 have 1 B at 1.38 to 1.39 Å and 5 Ba at 2.63 to 3.02 Å. O4 and O6 have 1 B at 1.38 Å and 4 Ba at 2.68 to 3.17 Å. O5 has 1 B at 1.38 Å and 3 Ba (1 at 2.61, 1 at 2.67 and 1 at 2.68 Å). F has 6 Ba (3 at 2.62 to 2.67 and 3 at 3.42 to 3.44 Å). The shortest Ba–B distance is 3.07 Å and Ba–Ba 3.79 Å.", "Formation energy: −3.177 eV per atom, from bcc Ba (space group Im-3m), α-rhombohedral B (space group R-3m), O₂ molecules and F₂ molecules.", "Magnetism: no moments survive from a start with parallel spins.", "Band gap (r²SCAN+D3): 4.71 eV, direct, at Γ."]}, "run_times": {"this_calculation": ["The learned potential PET-MAD, first guess at the structure, which DFT may not use (72 atoms): 19 s on 4 vCPUs (AMD EPYC).", "r²SCAN+D3 single point, 2 runs (72 atoms): 23 s (36 k-points) and 39 s (12 k-points, spin-polarised) on 16 vCPUs (AMD EPYC).", "r²SCAN+D3 relaxation (72 atoms, 12 k-points, 5 steps): 22 s on 16 vCPUs (AMD EPYC).", "r²SCAN+D3 single point with band energies, 2 runs (72 atoms, 12 k-points): 18 s (bands at 4 k-points) and 66 s (bands at 28 k-points) on 16 vCPUs.", "s-dftd3, D3 dispersion energies at several volumes (72 atoms): 1 s on 4 vCPUs (AMD EPYC).", "Together these used 46 vCPU-minutes."]}}